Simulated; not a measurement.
{"formula": "Re6P13", "space_group": "R-3", "property": "band gap", "method": {"name": "HSE06, without phonons or spin–orbit coupling, but for the values that name the coupling", "program": "dft", "known_error": "In our tests HSE06 closed several narrow gaps, of up to 0.3 eV, and an optical one of 0.75 eV. A zero can also be false where the real crystal has a lower symmetry."}, "values": {"band_gap_eV": 0.0, "band_gap_with_spin_orbit_eV": 0.0}, "structure": {"cell": {"a": 15.699, "c": 8.357}, "sites": [["Re", "18f", 0.023, 0.4669, 0.1458], ["Re", "18f", 0.0415, 0.1869, 0.1892], ["P", "6c", 0, 0, 0.1311], ["P", "18f", 0.0111, 0.8125, 0.0865], ["P", "18f", 0.0144, 0.6135, 0.1052], ["P", "18f", 0.0509, 0.142, 0.4454], ["P", "18f", 0.0716, 0.5315, 0.4286]], "relaxed_in": "r²SCAN", "starting_structure": "a calculated one from the Materials Project"}, "ground_state": {"method": "r²SCAN", "program": "dft", "energy_above_hull_meV_per_atom": 3, "band_gap_eV": 0.0, "band_gap_with_spin_orbit_eV": 0.0, "magnetic_order": "none"}, "notes_on_the_results": {"notes": ["When HSE06 is made self-consistent with spin–orbit coupling, there is still no gap.", "The remaining notes are on the crystal's structure and ground state.", "The ground state's Fermi level lies about 0.3 eV below a gap of about 0.7 eV, with 4 holes between them for every 38 atoms."]}, "run_times": {"this_property": ["HSE06 single point with band energies (38 atoms, 28 k-points, bands at 7 k-points): 68 s on 32 vCPUs (AMD EPYC).", "r²SCAN+SOC single point with band energies (38 atoms, 4×4×4 k-mesh, with a search for the band edges over many further k-points): 2.1 min on 16 vCPUs (AMD EPYC).", "HSE06+SOC single point with band energies (38 atoms, 28 k-points, bands at 3 k-points): 34 min on 8 vCPUs (AMD EPYC).", "Together these used 5.7 vCPU-hours."]}}